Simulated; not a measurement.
{"formula": "SbO(PO4)", "space_group": "Fddd", "property": "band gap", "method": {"name": "HSE06, without phonons or spin–orbit coupling, but for the values that name the coupling", "program": "dft", "known_error": "In our tests on crystals other than halides to which it gave 4 to 6 eV, HSE06 missed 14 measured band gaps by 0.4 eV on average, nearly always too narrow, and 28 edges of absorption by as much, either way."}, "notes": ["The change that spin–orbit coupling makes to the gap is from HSE06 made self-consistent with it."], "caution": "The crystal's structure or ground state is in some doubt; see the notes after the results.", "structure": {"origin_choice": 2, "cell": {"a": 7.109, "b": 11.752, "c": 16.496}, "sites": [["Sb", "16c", 0, 0, 0], ["P", "16g", 0.125, 0.125, 0.4109], ["O", "16g", 0.125, 0.125, 0.0479], ["O", "32h", 0.0493, 0.3635, 0.0349], ["O", "32h", 0.1111, 0.0188, 0.3556]], "relaxed_in": "r²SCAN", "starting_structure": "a calculated one from the Materials Project"}, "values": {"band_gap_eV": 4.47, "gap_type": "direct", "valence_top_at": "Γ", "conduction_bottom_at": "Γ", "least_direct_gap_eV": 4.47, "band_gap_with_spin_orbit_eV": 4.47, "least_direct_gap_with_spin_orbit_eV": 4.47}, "ground_state": {"method": "r²SCAN", "program": "dft", "energy_above_hull_meV_per_atom": 45, "band_gap_eV": 3.35, "band_gap_with_spin_orbit_eV": 3.35, "magnetic_order": "none"}, "notes_on_the_results": {"notes": ["The remaining notes are on the crystal's structure and ground state.", "The crystal's relaxation began in space group Fdd2 with 28 atoms in the primitive cell, and ended within 0.03 Å of the higher symmetry of space group Fddd.", "The crystal lies 45 meV per atom above another structure of this formula, a measured one (COD 1530584) in space group C2/c."]}, "run_times": {"this_property": ["HSE06 single point with band energies (28 atoms, 3×3×3 k-mesh, bands at 4 k-points): 18 s on 16 vCPUs (AMD EPYC).", "HSE06 single point (28 atoms, 15 k-points): 14 s on 16 vCPUs (AMD EPYC).", "HSE06+SOC single point (28 atoms, 15 k-points): 73 s on 16 vCPUs (AMD EPYC).", "Together these used 28 vCPU-minutes."]}}